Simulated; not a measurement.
{"formula": "SrTiPt2Zn", "space_group": "I-4m2", "property": "Bader charges", "method": {"name": "r²SCAN, with Bader's analysis of the density", "program": "our DFT code", "known_error": "In our tests on over 100 crystals, our DFT code's and VASP's mean charges of an element differed by 0.01 e in the median, and by about 0.3 e at most, in perchlorates, where our DFT code's match a calculation with all the electrons."}, "notes": ["A Bader charge is not an oxidation state: in a salt it's usually smaller, and in an alloy it also counts how the atoms share the space.", "Our own script averages the atoms' charges, and gives any maximum of the density on a bond between two like atoms of a non-metal or metalloid to those atoms.", "Electrons between the atoms, as in an electride, count as an atom's unless the density has a maximum there.", "The values leave out spin–orbit coupling."], "structure": {"cell": {"a": 4.178, "c": 11.523}, "sites": [["Sr", "2a", 0, 0, 0], ["Ti", "2c", 0, 0.5, 0.25], ["Pt", "4e", 0, 0, 0.3822], ["Zn", "2d", 0, 0.5, 0.75]], "relaxed_in": "r²SCAN", "starting_structure": "a calculated one from the Alexandria database"}, "values": {"mean_charges_e": {"Sr": 1.39, "Ti": 1.43, "Pt": -1.53, "Zn": 0.24}, "mean_basin_volumes_Å3": {"Sr": 17.8, "Ti": 11.6, "Pt": 28.1, "Zn": 14.8}}, "ground_state": {"method": "r²SCAN", "program": "our DFT code", "energy_above_hull_meV_per_atom": 69, "magnetic_order": "none"}, "run_times": {"this_property": ["Our DFT code, r²SCAN single point with Bader charges (5 atoms, 864 k-points): 43 s on 4 vCPUs (Intel Xeon)."]}}